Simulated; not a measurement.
{"formula": "La5RhAg4", "space_group": "P4/mmm", "property": "orbital make-up of the electronic states", "method": {"name": "r²SCAN, with Löwdin's projections of the states", "program": "our DFT code", "known_error": "In our tests on 61 crystals, our DFT code and VASP agreed within 0.05 eV on a centre and 1 point on a share nine times in ten, but another choice of orbitals often changes a share by 10 to 60% of itself, and typically moves a centre by 0.1 eV, or by 0.3 for an early metal's d and 0.7 for a metal's p."}, "notes": ["Our DFT code projects the states on free atoms' orbitals, made orthogonal by Löwdin's method, and our own script averages over energy, so counts and shares are approximate.", "A shell's centre is the mean energy of the middle 80% of its filled states, over all its element's atoms, and its marks are the means around their 10% and 90% points. Its count includes its share of the bonds, so a formally empty shell has one too.", "Energies are from the Fermi level, and states are counted down to −12 eV, or −17 for La 5d. A shell may have gaps between its marks, so its centre is a mean and needn't be a level. Weight in a distant band can pull a mark far out, and the centre too.", "Densities of states are of both spins, and are converged to about 5%, except beside narrow peaks and in dips. Those at the Fermi level are averaged over about 0.1 eV, so beside a steep edge they take in its tail.", "The rest of the states lies in shells that aren't named, such as most elements' outer s, or in no orbital, as between the atoms. Most metals' empty p shells aren't projected on, so their neighbours' counts and shares take in part of that weight.", "The d shell of La is wide enough to take in part of the neighbours' states, so its weight in the filled states and at the Fermi level can be too high.", "The f shell of La is empty in the free atom, so its count is mixed in from other states, and its weight in the filled states and at the Fermi level depends much on the projection."], "structure": {"cell": {"a": 3.725, "c": 19.232}, "sites": [["La", "1a", 0, 0, 0], ["La", "2g", 0, 0, 0.2049], ["La", "2g", 0, 0, 0.4132], ["Rh", "1d", 0.5, 0.5, 0.5], ["Ag", "2h", 0.5, 0.5, 0.1028], ["Ag", "2h", 0.5, 0.5, 0.3061]], "relaxed_in": "r²SCAN", "starting_structure": "a calculated one from the Alexandria database"}, "values": {"filled_shells": {"La 5d": {"electrons_per_atom": 2.2, "centre_eV": -1.86, "lower_mark_eV": -4.7, "upper_mark_eV": -0.2}, "La 4f": {"electrons_per_atom": 0.2, "centre_eV": -1.61, "lower_mark_eV": -4.8, "upper_mark_eV": -0.2}, "Rh 4d": {"electrons_per_atom": 8.4, "centre_eV": -2.27, "lower_mark_eV": -3.1, "upper_mark_eV": -1.4}, "Ag 4d": {"electrons_per_atom": 9.7, "centre_eV": -5.1, "lower_mark_eV": -5.4, "upper_mark_eV": -4.8}}, "states_at_the_fermi_level_per_eV_per_atom": 0.86, "mean_states_per_eV_per_atom_in_ranges_from_the_fermi_level": {"−1.5 to 0 eV": 0.56, "−0.3 to 0 eV": 0.79, "0 to 0.3 eV": 1.04, "0 to 1.5 eV": 1.24}, "shares_at_the_fermi_level_percent": {"La 5d": 67, "La 4f": 7, "Rh 4d": 4, "Ag 4d": 3, "the rest": 19}, "states_at_the_fermi_level_per_eV_per_atom_of_its_element": {"La 5d": 1.15, "La 4f": 0.12, "Rh 4d": 0.36, "Ag 4d": 0.074}}, "ground_state": {"method": "r²SCAN", "program": "our DFT code", "energy_above_hull_meV_per_atom": 41, "magnetic_order": "none"}, "notes_on_the_results": {"notes": ["Within 1.5 eV of the Fermi level the density of states, per eV and atom and averaged over about 0.1 eV, is highest (2.24) at the upper end of that range. Within 1.5 eV of the Fermi level it is lowest (0.25) at −1.40 eV."]}, "run_times": {"this_property": ["Our DFT code, r²SCAN single point with density of states (10 atoms, 300 k-points, 1,296-point k-mesh for the density of states): 28 s on 16 vCPUs (AMD EPYC)."]}}